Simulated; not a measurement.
{"title": "The residual resistivity of Ta2N (anti-CdI2 type) with Si on sites of Ta, 12.1 for each 100 of all its sites, which is 18% of its Ta sites", "composition, at.%": {"Ta": 54.5, "N": 33.3, "Si": 12.1}, "the perfect crystal": "Ta2N (anti-CdI2 type), P-3m1 (164)", "series": ["The residual resistivity of Ta2N (anti-CdI2 type) with Si on sites of Ta", "The residual resistivity of Ta2N (anti-CdI2 type) with defects, about 12 for each 100 of all the crystal's sites", "The residual resistivity of nitrides with Si on sites of the other element, about 12 for each 100 of all the crystal's sites"], "method": "The Kubo–Greenwood formula, summed by our own script on the levels and velocities of plane-wave PAW DFT in VASP 6.6.1, in r²SCAN, PBEsol and LDA, all on structures that PBEsol relaxed at 520 eV on 2×2×2 k-points. Each method has one self-consistent run on each cell, on 8 other inequivalent k-points, at 400 eV, with a Gaussian smearing of 0.1 eV and the PBE PAW datasets N, Si and Ta. The runs have no spin, and no moments were tried. A periodic cell conducts perfectly by itself, so each one's conductivity, as a mean over directions, was summed with an added scattering rate η of 0.1 to 0.5 eV (a Lorentzian's half width), and fitted to 1/(ρ + aη) + cη. The result is the cells' mean ρ, and the extrapolation is our own. The atoms are at rest, so it leaves out phonons, as well as grain boundaries, surfaces, spin–orbit coupling and localisation beyond the cell.", "structures found by": "Three supercells of different shapes each had 132 Ta and 66 N sites. In each, 24 random Ta atoms were replaced by Si. Each cell was shaken and relaxed on the learned potential PET-MAD, and PBEsol then relaxed its atoms and its cell. The disorder is frozen in, and wasn't annealed. We didn't calculate whether the crystal would hold so much, or would hold it in this form, so a real film may instead have other defects, clusters or a second phase.", "our tests": "We compared about 680 of our results with about 3 defects for each 100 sites, in PBEsol, with the dilute limit by another method and program, which they needn't match exactly. In hosts with ample carriers, about 530 defects with no spin gave a median of 0.99 times that limit, with four fifths between 0.78 and 1.22 times, and all between 0.3 and 2.5. Another 70 weak scatterers, whose limit is under 5 µΩ·cm, gave 0.8 to 2.3 times, and 34 that were run with spin 0.2 to 1.9. In semimetals and other hosts with few carriers, 46 gave 0.1 to 3.3 times. That leaves out the cases that we call unresolved and ten whose guests lay in another place, and no larger amount was compared. The functionals share these errors, so their spread is no bound on them.", "lab check": "This method narrowly passed its lab check on crystals. r²SCAN (or PBEsol, for three with moments) was off by a factor of 1.32 on average, where our limit for passing is 1.35, against the measured residual resistivities of 21 crystals with 2 to 26% of vacancies or solutes. It gave 0.6 to 1.3 times the measured value, but 3.5 times for one nitride whose perfect crystal is unstable. It put in the right order all ten pairs that differ only in amount, and whose measured values differ by over 20%. None had interstitials or exchanged atoms, and none was of NiAl, TiN, Ru, Mo, Rh or Ir.", "doubts": ["Some of these results are doubtful; see the notes after them."], "results": {"r²SCAN": {"the residual resistivity, in µΩ·cm": 125, "the same from each cell alone, µΩ·cm": [114, 128, 132], "the same from η of 0.2 to 0.6 eV, µΩ·cm": 126, "the same for the perfect crystal, which should give zero, µΩ·cm": 1.1, "states at the Fermi level, per eV and atom": 0.37, "the perfect crystal's states there": 0.37}, "PBEsol": {"the residual resistivity, in µΩ·cm": 120, "the same from each cell alone, µΩ·cm": [110, 123, 128], "the same from η of 0.2 to 0.6 eV, µΩ·cm": 122, "the same for the perfect crystal, which should give zero, µΩ·cm": 1.0, "states at the Fermi level, per eV and atom": 0.4, "the perfect crystal's states there": 0.37}, "LDA": {"the residual resistivity, in µΩ·cm": 120, "the same from each cell alone, µΩ·cm": [111, 123, 128], "the same from η of 0.2 to 0.6 eV, µΩ·cm": 122, "the same for the perfect crystal, which should give zero, µΩ·cm": 1.0, "states at the Fermi level, per eV and atom": 0.4, "the perfect crystal's states there": 0.38}}, "the methods' range, as % of their mean": 4, "the resistivity over the number of defects for each 100 of all the sites, µΩ·cm": {"r²SCAN": 10, "PBEsol": 9.9, "LDA": 9.9}, "each element's rough share of the states at the Fermi level within the atoms' spheres, in r²SCAN, %": {"Ta": 88, "N": 8, "Si": 4}, "the relaxed cells, in PBEsol": {"density, g/cm³": 13.6, "the perfect crystal's density, g/cm³": 15.8, "swelling over the perfect crystal with as many sites, % by volume (unsure by 0.5 points or more)": -1.3, "the largest principal strain of any cell against the perfect crystal, at equal volumes, % (unsure by up to 2 points)": 4.5, "rms move of the atoms from their sites, Å": 0.31, "shortest and typical distance from an atom of the first element to the nearest of the second, Å": {"Si–Si": [2.34, 2.69], "Si–N": [1.71, 2.1], "Si–Ta": [2.44, 2.59], "N–N": [2.59, 2.87], "N–Ta": [2.01, 2.12], "Ta–Ta": [2.73, 2.91]}}, "the first cell": {"vectors, Å": [[6.054, -5.123, 9.953], [8.993, 10.391, 0.129], [-7.447, 7.876, 9.98]], "atoms, Å": [["N", 14.97, 5.28, 10.06], ["N", -1.59, 2.59, 5.01], ["N", -1.48, 2.65, 9.92], ["N", -1.39, 2.7, 14.88], ["N", -2.92, 5.29, 9.96], ["N", -2.92, 5.28, 14.83], ["N", -4.41, 7.91, 9.96], ["N", 4.56, -2.49, 10.03], ["N", 3.46, -0.2, 5.35], ["N", 3.05, 0.13, 9.96], ["N", 2.78, -0.05, 15.24], ["N", 1.46, 2.72, 5.08], ["N", 1.49, 2.67, 9.83], ["N", 1.63, 2.68, 14.98], ["N", 0.05, 5.26, 5.08], ["N", 0.07, 5.25, 9.93], ["N", 0.1, 5.29, 14.91], ["N", -1.4, 7.89, 9.99], ["N", -1.37, 7.95, 14.83], ["N", -2.93, 10.5, 10.0], ["N", 7.48, -2.51, 9.97], ["N", 6.04, 0.03, 9.9], ["N", 4.53, 2.64, 4.94], ["N", 4.52, 2.67, 9.89], ["N", 4.67, 3.2, 15.38], ["N", 3.04, 5.25, 4.91], ["N", 3.07, 5.24, 9.92], ["N", 3.1, 5.3, 14.93], ["N", 1.54, 7.89, 5.06], ["N", 1.64, 7.84, 9.98], ["N", 1.62, 7.93, 14.94], ["N", 0.1, 10.47, 9.96], ["N", -1.46, 13.04, 9.97], ["N", 9.03, 0.13, 10.03], ["N", 0.12, 10.55, 14.91], ["N", 7.27, 2.49, 10.24], ["N", 6.05, 5.31, 4.94], ["N", 6.18, 5.14, 9.99], ["N", 6.16, 5.34, 15.02], ["N", 4.22, 7.75, 5.43], ["N", 4.59, 7.8, 10.03], ["N", 4.55, 7.87, 15.16], ["N", 3.03, 10.44, 4.99], ["N", 2.78, 10.2, 10.38], ["N", 3.07, 10.69, 15.12], ["N", 1.62, 13.01, 9.97], ["N", 0.03, 15.68, 10.04], ["N", 10.54, 2.82, 10.24], ["N", 8.97, 5.35, 4.97], ["N", 8.91, 5.1, 10.48], ["N", 7.5, 7.91, 5.47], ["N", 7.55, 7.77, 10.01], ["N", 7.88, 7.77, 15.31], ["N", 5.8, 10.43, 5.31], ["N", 5.71, 10.3, 10.31], ["N", 6.06, 10.56, 15.16], ["N", 4.48, 13.03, 4.89], ["N", 4.38, 13.06, 10.26], ["N", 4.42, 13.05, 15.17], ["N", 3.05, 15.61, 10.0], ["N", 11.95, 5.17, 10.33], ["N", 10.58, 7.86, 5.26], ["N", 10.56, 7.89, 10.17], ["N", 8.62, 10.29, 5.52], ["N", 9.04, 10.47, 10.03], ["N", 9.15, 10.6, 14.88], ["Si", 1.62, 0.73, 3.28], ["Si", 4.42, -0.76, 6.74], ["Si", 4.49, 1.23, 13.17], ["Si", 1.77, 4.42, 11.87], ["Si", 6.35, 2.09, 11.71], ["Si", -1.38, 9.5, 6.79], ["Si", 3.17, 7.02, 6.79], ["Si", 1.64, 9.75, 11.71], ["Si", 8.93, 3.46, 8.13], ["Si", 7.76, 4.62, 11.78], ["Si", 4.81, 9.34, 6.39], ["Si", 4.25, 10.0, 11.43], ["Si", 5.97, 8.7, 13.05], ["Si", 2.86, 12.24, 6.69], ["Si", 4.47, 11.01, 8.19], ["Si", 3.32, 12.56, 11.78], ["Si", 3.4, 12.02, 16.39], ["Si", 9.19, 8.58, 3.25], ["Si", 10.44, 4.49, 11.19], ["Si", 5.63, 8.67, 3.14], ["Si", 10.54, 5.77, 8.12], ["Si", 7.67, 9.28, 6.65], ["Si", 4.7, 14.92, 6.81], ["Si", 1.24, 0.83, 13.3], ["Ta", -0.02, 1.71, 1.4], ["Ta", -1.46, 4.39, 6.27], ["Ta", 0.0, 3.55, 8.66], ["Ta", -1.39, 4.4, 11.24], ["Ta", 0.14, 3.51, 13.68], ["Ta", -1.43, 4.47, 16.17], ["Ta", 0.06, 3.63, 18.65], ["Ta", -2.91, 7.03, 11.27], ["Ta", -1.43, 6.16, 13.64], ["Ta", 6.02, -1.71, 8.62], ["Ta", -4.45, 9.64, 11.24], ["Ta", 4.47, 0.88, 3.73], ["Ta", 4.57, -0.69, 11.29], ["Ta", -0.02, 3.55, 3.85], ["Ta", 2.98, 1.75, 6.21], ["Ta", 4.57, 0.96, 8.68], ["Ta", 2.94, 1.94, 11.18], ["Ta", 3.19, 1.81, 16.15], ["Ta", -1.47, 6.16, 8.68], ["Ta", 1.62, 4.47, 6.31], ["Ta", 3.03, 3.54, 8.63], ["Ta", 3.22, 3.49, 13.81], ["Ta", 1.6, 4.44, 16.25], ["Ta", -2.93, 8.77, 8.72], ["Ta", 0.08, 7.01, 6.3], ["Ta", 1.57, 6.09, 8.7], ["Ta", 0.15, 6.95, 11.2], ["Ta", 1.61, 6.22, 13.7], ["Ta", -0.01, 7.04, 16.2], ["Ta", 1.59, 6.29, 18.72], ["Ta", -1.38, 9.62, 11.26], ["Ta", 0.14, 8.83, 13.62], ["Ta", 6.04, 1.77, 6.22], ["Ta", 7.54, 0.99, 8.73], ["Ta", 4.49, 4.34, 1.33], ["Ta", 6.03, 3.61, 3.7], ["Ta", 7.49, -0.77, 11.28], ["Ta", 2.96, 3.46, 3.71], ["Ta", 1.47, 6.13, 3.78], ["Ta", 4.51, 4.36, 6.22], ["Ta", 6.13, 3.48, 8.73], ["Ta", 4.53, 4.32, 11.24], ["Ta", 6.06, 3.65, 13.77], ["Ta", 0.14, 8.73, 8.75], ["Ta", 4.66, 6.06, 8.72], ["Ta", 3.1, 6.92, 11.25], ["Ta", 4.65, 6.26, 13.76], ["Ta", 3.02, 6.95, 16.29], ["Ta", -1.42, 11.38, 8.71], ["Ta", 1.69, 9.63, 6.31], ["Ta", 3.12, 8.71, 8.77], ["Ta", 3.27, 8.83, 13.7], ["Ta", 1.56, 9.59, 16.23], ["Ta", 3.05, 8.99, 18.74], ["Ta", 0.12, 12.15, 11.28], ["Ta", 1.6, 11.54, 13.66], ["Ta", 6.05, 6.82, 1.3], ["Ta", 7.52, 6.55, 3.81], ["Ta", 9.02, 1.86, 11.29], ["Ta", 4.53, 6.24, 3.77], ["Ta", 7.52, 4.42, 6.19], ["Ta", 3.03, 8.67, 3.79], ["Ta", 5.99, 6.88, 6.38], ["Ta", 7.85, 5.89, 8.79], ["Ta", 6.05, 6.84, 11.21], ["Ta", 7.6, 6.31, 13.75], ["Ta", 6.08, 7.02, 16.29], ["Ta", 1.73, 11.27, 8.81], ["Ta", 6.08, 8.69, 8.78], ["Ta", 4.64, 9.59, 16.33], ["Ta", 0.07, 13.93, 8.71], ["Ta", 4.61, 11.31, 13.74], ["Ta", 11.95, 3.58, 8.79], ["Ta", 1.56, 14.69, 11.26], ["Ta", 3.05, 14.13, 13.85], ["Ta", 7.53, 9.45, 1.52], ["Ta", 9.08, 6.95, 6.41], ["Ta", 9.07, 7.04, 11.35], ["Ta", 10.56, 6.11, 13.7], ["Ta", 9.1, 8.65, 8.82], ["Ta", 7.53, 9.58, 11.22], ["Ta", 9.01, 8.75, 13.75], ["Ta", 7.63, 9.68, 16.24], ["Ta", 3.09, 13.89, 8.72], ["Ta", 5.74, 12.27, 6.36], ["Ta", 7.4, 11.25, 8.82], ["Ta", 6.01, 12.16, 11.31], ["Ta", 7.43, 11.31, 13.75], ["Ta", 6.14, 12.33, 16.38], ["Ta", 7.56, 11.4, 18.71], ["Ta", 5.95, 13.89, 8.88], ["Ta", 4.59, 14.89, 11.39], ["Ta", 6.03, 13.92, 13.73], ["Ta", 12.14, 7.1, 6.47], ["Ta", 13.39, 6.08, 8.87], ["Ta", -5.94, 7.0, 11.11], ["Ta", -4.51, 6.28, 13.73], ["Ta", 12.04, 7.0, 11.41], ["Ta", 7.43, 11.13, 4.01], ["Ta", 1.49, -0.69, 6.16], ["Ta", 3.0, -1.69, 8.74], ["Ta", 1.58, -0.71, 11.27], ["Ta", 3.06, -1.49, 13.69], ["Ta", -0.03, 1.8, 6.3], ["Ta", 1.51, 0.89, 8.6], ["Ta", 0.04, 1.85, 11.18], ["Ta", 0.12, 1.82, 16.2], ["Ta", -4.45, 6.18, 8.67]]}, "notes_on_the_results": {"doubts": ["In the relaxation up to 11% of a cell's atoms on sites moved by over 0.6 Å, so the lattice has partly rebuilt itself, and the name says only how it began.", "A cell changed its shape by 4%, which a film's surroundings might not allow."]}, "run_times": ["relaxations with the learned potential PET-MAD, and not DFT, 4 runs (198 atoms): 35 to 50 s each on 4 vCPUs (Intel Xeon).", "PBEsol relaxation, in VASP, 8 runs (198 atoms): 1,598 to 5,837 s each on 32 vCPUs (AMD EPYC, Intel Xeon).", "r²SCAN single point with optical matrix elements, in VASP, 6 runs (198 atoms): 1,182 to 2,379 s each on 32 vCPUs (AMD EPYC, Intel Xeon).", "PBEsol single point with optical matrix elements, in VASP, 6 runs (198 atoms): 949 to 1,738 s each on 32 vCPUs (AMD EPYC, Intel Xeon).", "LDA single point with optical matrix elements, in VASP, 6 runs (198 atoms): 950 to 1,264 s each on 32 vCPUs (AMD EPYC)."]}